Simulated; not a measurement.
{"formula": "LiOH", "space_group": "P4/nmm", "property": "refractive index and optical absorption", "method": {"name": "r²SCAN+rVV10 by independent particles, moved to HSE06's gap, without excitons, local fields, phonons or spin–orbit coupling", "program": "dft", "known_error": "In our tests on 54 crystals with direct gaps over 1.2 eV, it missed the refractive index measured below the gap by 3% on average, while Abbe numbers were about a quarter too high, and absorption near the edge was often only half the measured."}, "notes": ["Local fields would lower the index and the absorption most for light polarised perpendicular to its layers. In our tests on four layered semiconductors, that index less the one within the layers was 0.2 to 0.6 too high, so a large birefringence may be half the real one, and a small one many times too small or of the wrong sign.", "The onsets share the error of HSE06's gap. In our tests on 19 crystals other than halides to which it gave over 6 eV, HSE06 missed the measured gap, mostly an edge of absorption, by 0.65 eV on average, and was usually too narrow.", "The remaining notes are on the crystal's structure and ground state.", "A real form can lie above another if it is made at high pressure or temperature. DFT can also misrank two forms, as r²SCAN puts rutile above anatase, and hcp Co above bcc.", "The gap in r²SCAN+rVV10 is typically 20 to 30% too narrow, by our tests."], "structure": {"origin_choice": 2, "cell": {"a": 3.497, "c": 4.17}, "sites": [["Li", "2a", 0.75, 0.25, 0], ["O", "2c", 0.25, 0.25, 0.2028], ["H", "2c", 0.25, 0.25, 0.4332]], "relaxed_in": "r²SCAN+rVV10", "starting_structure": "a measured one from the Crystallography Open Database"}, "values": {"refractive_index_at_long_wavelengths": 1.47, "electronic_permittivity": 2.16, "refractive_index_at_589_nm": 1.48, "refractive_index_at_589_nm_by_polarisation": {"across c": 1.48, "along c": 1.49}, "birefringence_at_long_wavelengths": 0.018, "birefringence_at_589_nm": 0.014, "abbe_number": 60, "onset_of_direct_absorption_at_1_per_μm_eV": 6.15, "onset_above_band_gap_eV": 0.0, "onset_of_direct_absorption_at_10_per_μm_eV": 6.84, "direct_absorption_at_589_nm_per_μm": 0, "efficiency_of_an_ideal_solar_cell_0.5_μm_thick_by_direct_absorption_percent": 0.0}, "measured": ["Measured: refractive index 1.464 (at 589 nm).", "Measured: refractive index 1.4644 (tetragonal (B10), at 589 nm, in the basal plane).", "Measured: refractive index 1.4521 (tetragonal (B10), at 589 nm, along c).", "Measured: refractive index 1.464 (at 589 nm, in the basal plane)."], "ground_state": {"method": "r²SCAN+rVV10", "program": "dft", "energy_above_hull_meV_per_atom": 7, "magnetic_order": "none"}, "notes_on_the_results": {"notes": ["Every transition is moved up by 1.26 eV, which makes the least direct gap 6.15 eV, as in HSE06. That is also its band gap.", "The transition across r²SCAN+rVV10's least direct gap, at Γ, is allowed: its Kane energy 2|p|²/m is 3.24 eV, as a mean over polarisations (4.9 across c and 0.00 along c). That is summed over the 2 transitions within about 0.03 eV of the lowest.", "Some polarisation reaches 1 per μm at 6.15 eV, and at 7.13 eV all of them do, a spread of 0.98 eV. By axis, it is first reached at 6.15 eV across c and 7.13 eV along c.", "Up to 13 eV, the mean ε₂, smoothed, has peaks of 1.4 at 8.9 eV and 1.4 at 10.5 eV.", "The remaining notes are on the crystal's structure and ground state.", "Its volume ends 6% smaller than in the measured structure from which it began. The calculation leaves out thermal and zero-point expansion.", "The crystal lies 7 meV per atom above another structure of this formula, one from our own calculations in space group P4_2/mbc."]}, "run_times": {"this_property": ["HSE06 single point with band energies (6 atoms, 108 k-points, bands at 1 k-point): 5 s on 16 vCPUs (AMD EPYC).", "r²SCAN+rVV10 single point with independent-particle optics, 2 runs (6 atoms, 320 k-points): 5 s (1 k-point for the optics, 11 empty bands) and 10 s (15 empty bands) on 4 vCPUs (AMD EPYC).", "Together these used 2.3 vCPU-minutes."]}}